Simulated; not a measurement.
{"material": "amorphous Al₇₇Y₁₂K₁₁ oxide", "nominal_atomic_percent": {"Al": 32.22, "K": 4.6, "O": 58.16, "Y": 5.02}, "how_its_cells_were_made": "The learned potential PET-MAD-S 1.6 cooled 6 melts of about 100 atoms (starting temperature 3100 to 3900 K) at 68 to 86 K/ps, with its pressure corrected to DFT's, to 45% of their starting temperature, and then to 300 K in a few ps. VASP, in r²SCAN+rVV10 without spin, then relaxed each glass's atoms and volume at 0 K. Springs kept the hot anions from pairing. So fast a quench leaves more disorder than a real glass has, and the composition may really crystallise or unmix.", "cell": "Number 1 of 6. One cell's values scatter about the glass's.", "atoms_in_the_cell": {"Al": 32, "K": 5, "O": 58, "Y": 5}, "structure": {"method": "A learned potential's quench, last relaxed in r²SCAN+rVV10 by our DFT code.", "cubic_cell_side_angstrom": 10.967, "positions_angstrom": {"Al": [[4.37, 6.6, 7.89], [0.81, 9.09, 5.19], [3.18, 2.95, 4.2], [2.0, 6.69, 5.4], [9.55, 0.44, 9.5], [0.48, 4.22, 9.05], [2.64, 3.03, 9.93], [1.63, 0.55, 3.0], [9.24, 7.27, 2.12], [8.54, 9.59, 3.45], [7.04, 0.96, 9.94], [0.16, 9.57, 8.1], [5.89, 4.82, 3.62], [8.72, 2.95, 7.91], [7.05, 5.47, 0.94], [7.19, 5.46, 6.44], [0.08, 1.99, 0.62], [3.99, 8.97, 6.21], [3.43, 9.9, 1.12], [2.77, 5.21, 2.6], [2.88, 8.34, 9.44], [4.26, 7.41, 3.16], [7.1, 5.49, 9.2], [0.92, 6.42, 0.26], [4.17, 5.65, 10.91], [6.63, 7.81, 4.44], [9.75, 7.11, 9.8], [4.2, 0.34, 10.06], [2.57, 4.41, 6.77], [10.53, 4.27, 6.1], [9.72, 6.65, 4.66], [8.28, 3.0, 0.18]], "K": [[7.2, 8.95, 7.83], [2.4, 0.8, 7.13], [5.73, 2.03, 6.53], [8.05, 2.48, 3.94], [6.54, 8.91, 0.53]], "O": [[6.56, 4.42, 5.16], [3.9, 6.23, 1.58], [0.85, 3.08, 10.38], [0.8, 1.84, 2.17], [4.29, 8.34, 7.83], [8.08, 10.56, 9.84], [4.2, 8.97, 2.33], [9.24, 5.44, 5.84], [5.85, 1.52, 3.45], [5.88, 5.82, 10.61], [8.63, 7.84, 3.98], [1.83, 10.31, 1.69], [10.29, 7.15, 0.6], [9.0, 0.04, 4.25], [2.34, 8.45, 5.77], [1.37, 5.24, 1.44], [6.8, 9.4, 3.53], [3.13, 1.33, 3.51], [0.97, 10.67, 4.41], [7.74, 6.93, 1.4], [3.75, 3.9, 10.94], [3.25, 3.06, 5.94], [9.66, 2.94, 1.18], [5.84, 6.55, 3.39], [4.83, 8.29, 4.79], [2.94, 1.4, 9.58], [8.63, 2.1, 9.52], [7.72, 4.35, 7.88], [6.92, 1.93, 0.42], [10.39, 3.63, 7.79], [4.31, 4.03, 3.24], [7.98, 4.6, 10.62], [3.51, 6.57, 9.5], [4.38, 0.46, 0.89], [0.15, 5.83, 9.64], [1.09, 5.15, 6.09], [8.2, 6.85, 9.17], [4.39, 10.64, 5.96], [7.11, 7.15, 5.97], [1.78, 7.92, 10.92], [10.27, 8.76, 9.41], [10.57, 0.48, 10.9], [10.52, 2.96, 4.95], [2.85, 6.52, 3.84], [1.92, 4.0, 3.62], [3.81, 9.56, 10.36], [1.81, 9.3, 8.46], [0.35, 7.4, 4.81], [2.16, 3.99, 8.45], [10.61, 0.33, 8.15], [5.59, 0.71, 9.11], [9.51, 9.11, 2.03], [6.69, 4.22, 2.12], [3.33, 5.99, 6.61], [5.88, 5.79, 7.89], [10.63, 9.47, 6.43], [9.89, 5.85, 3.06], [8.41, 1.74, 6.76]], "Y": [[10.1, 0.75, 5.82], [4.96, 10.62, 3.88], [0.13, 9.39, 0.56], [5.14, 2.41, 1.73], [10.92, 3.9, 2.88]]}}, "density": {"method": "The volume that VASP's r²SCAN+rVV10 gave after the learned potential's quench.", "known_error": "It was 4% from the measured density (root mean square) in 45 oxide glasses and dense films.", "g_per_cm3": 3.06}, "thermal_conductivity": {"method": "Calculated by the harmonic theory of Allen and Feldman, in r²SCAN+rVV10 without spin, by our plane-wave PAW DFT code. That relaxed the cell's atoms again at its volume, to 0.003 eV/Å, and found its force constants by perturbation theory, at 500 eV and Γ. They were interpolated to 4×4×4 wavevectors, with the long-ranged forces of the Born charges. A mode's diffusivity sums its couplings to the others by the heat flux, and we gave that sum's delta function a Gaussian's standard deviation of 1.3 meV, which is four spacings of the lower half of the modes. The modes have Bose–Einstein statistics, and the structure is frozen at every temperature. Anharmonicity, the long free paths of sound waves, any electrons' heat and a film's interfaces are left out.", "known_error": "It usually reads low, and it failed its check on films. For about 55 bulk oxide glasses at room temperature, it gave a median 0.8 of the measured value, and 0.65 to 1.1 for eight in ten. About a quarter of those were measured as diffusivities, which we multiplied by our own heat capacities. For 19 oxide and nitride films the median was 0.8 too, but that range was 0.5 to 1.6, and it predicted the changes between one laboratory's films no better than assuming none. In–Zn and In–Ga–Zn oxides read 0.45 to 0.75, and no oxide of Hf or Zr could be checked. Other temperatures are nearly unchecked, and the cold values can be much lower still, as Si₃N₄'s was at 100 K.", "at_300_k_w_per_m_k": 1.01, "along_x_y_and_z_at_300_k_w_per_m_k": [1.01, 0.937, 1.09], "by_temperature_w_per_m_k": {"100 K": 0.467, "150 K": 0.676, "200 K": 0.826, "250 K": 0.934, "300 K": 1.01, "400 K": 1.11, "500 K": 1.17, "600 K": 1.21}}, "dielectric_response": {"method": "Perturbation theory in r²SCAN+rVV10 by our DFT code, on a shifted 2×2×2 mesh, with the ions' part from the harmonic modes at Γ. One soft mode can dominate that part in a cell.", "known_error": "These weren't themselves checked against measurements. In 356 oxide cells both constants were a median 2% above those of a method in VASP, whose static constant erred by about 25% against measured oxides. That one was 1.6 to 1.8 times too high for five of nine films with much La or Zr, and only 0.4 to 0.6 of the four highest measured constants, those of Nb₂O₅, SrTa₂O₆, LaLuO₃ and a bismuth borate.", "electronic_dielectric_constant": 2.72, "static_dielectric_constant": 7.75, "mean_born_charges_e": {"Al": 2.6, "K": 1.2, "O": -1.84, "Y": 3.44}}, "run_times": ["r²SCAN+rVV10 relaxation, perturbation theory with a field and Allen–Feldman sums in our DFT code (100 atoms): 426 s on 16 vCPUs (AMD EPYC)."]}